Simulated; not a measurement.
{"formula": "RbNa2SbBr6", "space_group": "R3", "property": "Bader charges", "method": {"name": "r²SCAN+rVV10, with Bader's analysis of the density", "program": "our DFT code", "known_error": "In our tests on over 100 crystals, our DFT code's and VASP's mean charges of an element differed by 0.01 e in the median, and by about 0.3 e at most, in perchlorates, where our DFT code's match a calculation with all the electrons."}, "notes": ["Sites are numbered by element in the order of the structure's list, and are given only where an element's atoms differ by 0.05 e or more.", "A Bader charge is not an oxidation state: in a salt it's usually smaller, and in an alloy it also counts how the atoms share the space.", "Our own script averages the atoms' charges, and gives any maximum of the density on a bond between two like atoms of a non-metal or metalloid to those atoms.", "The values leave out spin–orbit coupling.", "The remaining notes are on the crystal's structure and ground state.", "The gap of a halide in r²SCAN+rVV10 is typically 25 to 35% too narrow, by our tests.", "With spin–orbit coupling a gap in r²SCAN+rVV10 is usually too narrow, so it needn't be nearer the real one than the gap without."], "structure": {"cell": {"a": 7.512, "c": 20.288}, "sites": [["Rb", "3a", 0, 0, 0], ["Na", "3a", 0, 0, 0.199], ["Na", "3a", 0, 0, 0.7226], ["Sb", "3a", 0, 0, 0.5296], ["Br", "9b", 0.0065, 0.335, 0.1225], ["Br", "9b", 0.0944, 0.7434, 0.283]], "relaxed_in": "r²SCAN+rVV10", "starting_structure": "a calculated one from the Alexandria database"}, "values": {"mean_charges_e": {"Rb": 0.86, "Na": 0.87, "Sb": 1.45, "Br": -0.68}, "charges_of_unlike_sites_e": {"Br1": -0.7, "Br2": -0.65}, "mean_basin_volumes_Å3": {"Rb": 29.1, "Na": 9.6, "Sb": 21.2, "Br": 42.4}}, "ground_state": {"method": "r²SCAN+rVV10", "program": "our DFT code", "energy_above_hull_meV_per_atom": 45, "magnetic_order": "none"}, "run_times": {"this_property": ["Our DFT code, r²SCAN+rVV10 single point with Bader charges (10 atoms, 5×5×5 k-mesh): 63 s on 4 vCPUs (Intel Xeon)."]}}